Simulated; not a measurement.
{"formula": "Y2CrZnAs2O2", "space_group": "P-4m2", "property": "orbital make-up of the electronic states", "method": {"name": "r²SCAN, with Löwdin's projections of the states", "program": "our DFT code", "known_error": "In our tests on 61 crystals, our DFT code and VASP agreed within 0.05 eV on a centre and 1 point on a share nine times in ten, but another choice of orbitals often changes a share by 10 to 60% of itself, and typically moves a centre by 0.1 eV, or by 0.3 for an early metal's d and 0.7 for a metal's p."}, "notes": ["Our DFT code projects the states on free atoms' orbitals, made orthogonal by Löwdin's method, and our own script averages over energy, so counts and shares are approximate.", "A shell's centre is the mean energy of the middle 80% of its filled states, over all its element's atoms, and its marks are the means around their 10% and 90% points. Its count includes its share of the bonds, so a formally empty shell has one too.", "What a shell has below the lowest energy that is counted, as in the 2s bands of N, O and F, is left out, so its count can be short.", "In our tests against measurement (in arXiv:1505.05245 and arXiv:2007.11150), r²SCAN put the d states of Zn and Cd 1.6 to 3.2 eV too high.", "Energies are from the Fermi level, and states are counted down to −12 eV, or −17 for Zn 3d and As 4s. A shell may have gaps between its marks, so its centre is a mean and needn't be a level. Weight in a distant band can pull a mark far out, and the centre too.", "Densities of states are of both spins, and are converged to about 5%, except beside narrow peaks and in dips. Those at the Fermi level are averaged over about 0.1 eV, so beside a steep edge they take in its tail.", "The rest of the states lies in shells that aren't named, such as most elements' outer s, or in no orbital, as between the atoms. Most metals' empty p shells aren't projected on, so their neighbours' counts and shares take in part of that weight.", "The d shell of Y is wide enough to take in part of the neighbours' states, so its weight in the filled states and at the Fermi level can be too high.", "The remaining notes are on the crystal's structure and ground state.", "r²SCAN can give a metal moments that are too large, or that the real one lacks, and can choose the wrong order."], "caution": "The crystal's structure or ground state is in some doubt; see the notes after the results.", "structure": {"cell": {"a": 3.936, "c": 8.897}, "sites": [["Y", "2g", 0, 0.5, 0.3785], ["Cr", "1a", 0, 0, 0], ["Zn", "1b", 0.5, 0.5, 0], ["As", "2g", 0, 0.5, 0.8193], ["O", "1c", 0.5, 0.5, 0.5], ["O", "1d", 0, 0, 0.5]], "relaxed_in": "r²SCAN", "starting_structure": "a calculated one from the Open Quantum Materials Database"}, "values": {"filled_shells": {"Y 4d": {"electrons_per_atom": 1.4, "centre_eV": -4.7, "lower_mark_eV": -7.3, "upper_mark_eV": -2.2}, "Cr 3d": {"electrons_per_atom": 5.0, "centre_eV": -2.09, "lower_mark_eV": -4.4, "upper_mark_eV": -0.5}, "Zn 3d": {"electrons_per_atom": 10.0, "centre_eV": -7.77, "lower_mark_eV": -7.9, "upper_mark_eV": -7.5}, "As 4s": {"electrons_per_atom": 1.7, "centre_eV": -11.3, "lower_mark_eV": -12.1, "upper_mark_eV": -7.0}, "As 4p": {"electrons_per_atom": 4.2, "centre_eV": -3.12, "lower_mark_eV": -5.7, "upper_mark_eV": -1.1}, "O 2p": {"electrons_per_atom": 4.9, "centre_eV": -4.56, "lower_mark_eV": -5.6, "upper_mark_eV": -3.2}}, "states_at_the_fermi_level_per_eV_per_atom": 0.17, "mean_states_per_eV_per_atom_in_ranges_from_the_fermi_level": {"−1.5 to 0 eV": 0.26, "−0.3 to 0 eV": 0.24, "0 to 0.3 eV": 0.12, "0 to 1.5 eV": 0.18}, "shares_at_the_fermi_level_percent": {"Cr 3d": 44, "As 4p": 39, "Y 4d": 5, "O 2p": 2, "As 4s": 1, "Zn 3d": 1, "the rest": 7}, "states_at_the_fermi_level_per_eV_per_atom_of_its_element": {"Y 4d": 0.038, "Cr 3d": 0.62, "Zn 3d": 0.008, "As 4s": 0.01, "As 4p": 0.27, "O 2p": 0.014}}, "ground_state": {"method": "r²SCAN", "program": "our DFT code", "energy_above_hull_meV_per_atom": 43, "magnetic_order": "ferromagnetic", "kind_of_order_is_decided_in_this_method": false}, "notes_on_the_results": {"notes": ["Within 1.5 eV of the Fermi level the density of states, per eV and atom and averaged over about 0.1 eV, is highest (0.43) at the lower end of that range. Within 1.5 eV of the Fermi level it is lowest (0.11) at +0.25 eV.", "The remaining notes are on the crystal's structure and ground state.", "The magnetic order is undecided, since the lowest states are too close to rank with confidence."]}, "run_times": {"this_property": ["Our DFT code, r²SCAN single point with density of states (8 atoms, 324 k-points, 2,312-point k-mesh for the density of states, spin-polarised): 45 s on 16 vCPUs (AMD EPYC)."]}}